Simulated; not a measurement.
{"formula": "HgTcF6", "space_group": "C2/m", "property": "effective masses", "method": {"name": "r²SCAN+rVV10 without spin–orbit coupling or phonons, as the bare bands' conductivity masses, averaged over each edge's carriers at 300 K", "program": "The DFT code and BoltzTraP2 26.3.1", "known_error": "We have no test on magnets or on bands as narrow as its holes', whose masses depend strongly on the functional, and whose real carriers often hop as small polarons."}, "notes": ["A carrier's mass is the harmonic mean over directions.", "The distance to the next band is the least at one k-point, among the states within 0.1 eV of the edge.", "Spin–orbit coupling on its heavy atoms can change the masses markedly.", "The moments are held in their order, which a real crystal may have lost at 300 K. Another order, even of nearly the same energy, can halve or double a heavy mass.", "Values are capped at 50 mₑ. A heavier mass is only rough, and the interpolation's noise can make it far too light.", "The remaining notes are on the crystal's structure and ground state.", "Without a U, the gap in r²SCAN+rVV10 of a compound with moments on an open d shell can be several times too narrow.", "r²SCAN+rVV10 can choose the wrong magnetic order, or give one to a crystal that really has none."], "caution": "Some of these results are doubtful; see the notes after them.", "structure": {"cell": {"a": 5.541, "b": 7.826, "c": 5.091, "beta": 100.27}, "sites": [["Hg", "2a", 0, 0, 0], ["Tc", "2d", 0, 0.5, 0.5], ["F", "4i", 0.2153, 0, 0.6702], ["F", "8j", 0.1683, 0.3369, 0.7564]], "relaxed_in": "r²SCAN+rVV10", "starting_structure": "a calculated one from the Alexandria database"}, "values": {"electron_mass_mₑ": 0.81, "electron_masses_by_direction_mₑ": {"along [10−1]": 0.54, "at 6° from [101]": 0.93, "along b": 1.3}, "electron_mass_within_layers_mₑ": 0.68, "electron_density_of_states_mass_mₑ": 0.83, "effective_density_of_conduction_states_at_300_K_per_cm3": 1.9e+19, "distance_to_the_next_conduction_band_of_its_spin_eV": 0.79, "hole_mass_mₑ": 25, "hole_masses_by_direction_mₑ": {"along a": 9.6, "normal to the ab plane": "over 50", "along b": "over 50"}, "hole_mass_within_layers_mₑ": 18, "hole_density_of_states_mass_mₑ": 19, "effective_density_of_valence_states_at_300_K_per_cm3": 2.1e+21, "distance_to_the_next_valence_band_of_its_spin_eV": 0.0}, "ground_state": {"method": "r²SCAN+rVV10", "program": "dft", "energy_above_hull_meV_per_atom": 0, "magnetic_order": "antiferromagnetic"}, "notes_on_the_results": {"notes": ["Holes: 9.56 mₑ along a, 100 normal to the ab plane and 240 along b, with a harmonic mean of 25.4. Within the layers the mass runs from 9.56 mₑ along a to 100 normal to the ab plane, with a harmonic mean of 17.5, or 16.1 with the heavier counted as 50. Their density-of-states mass, with all bands and valleys, is 19.2 mₑ. At the edge's own wavevector, the next band of its spin lies 0.16 eV lower. Among the states within 0.1 eV of the edge, that vertical distance falls to zero.", "The gap of these bands, 1.75 eV, is well under HSE06's, 3.35, so their edges may be other states than the real ones, or have other shapes.", "The magnetic cell is twice as large as the crystal's primitive cell. That folds the bands, so the next band can be the same one, brought from another wavevector."]}, "run_times": {"this_property": ["r²SCAN+rVV10 single point with band energies, 5 runs (16 atoms, 180 k-points, spin-polarised): from 15 s (bands at 78 k-points) to 45 s (bands at 320 k-points) on 16 vCPUs, summing to 2.7 min.", "BoltzTraP2, band interpolation and Boltzmann transport (16 atoms, 8 bands, 512 irreducible k-points): 8 s on 4 vCPUs (Intel Xeon).", "Together these used 43 vCPU-minutes."]}}